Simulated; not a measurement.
{"material": "amorphous Si₀.₈Al₀.₂O₁.₆₃N₀.₁₈ on Si", "family": "amorphous insulators on silicon, germanium and other cubic channels", "design": {"channel": "Si", "host": "Si", "guest": "Al", "share": 0.2, "nitrogen": 0.1}, "what": "one periodic stack of amorphous Si₀.₈Al₀.₂O₁.₆₃N₀.₁₈ and Si(001), with two interfaces", "formula": "Al9N9O88Si124", "method": "A stack is periodic, with two abrupt interfaces on Si(001), and has no native oxide, interlayer, hydrogen or fixed charge. The insulator has just enough extra anions to take the electrons of the faces' cut bonds. The insulator was melted and quenched between the faces by the learned potential PET-MAD, with every mass set to 25 u, under restraints that keep the channel whole, its back bonds free of anions, the anions apart and the film unpolarised. Then r²SCAN relaxed it for up to about eight steps at one k-point, with the channel's inner planes held, and lined up the two sides by the potentials at their atoms. The insulator's edges are medians over 6 cells of the glass alone, which PET-MAD quenched and r²SCAN relaxed. They are from PBE0 with 1/ε∞ of exact exchange, in one snapshot of PET-MAD's zero-point and 300 K vibrations. The channel's edges are HSE06's at r²SCAN's lattice, with the valence edge raised as spin–orbit coupling raises r²SCAN's. The code is our DFT code, but for the channel's lattice and spin–orbit shift and the glass's ε∞, which are VASP's.", "check_against_measurements": {"summary": "This method failed its check, against internal photoemission from one group on 12 channels and photoemission from seven groups on silicon. Between channels, a change in the insulator's conduction edge over the channel's valence edge was 0.68 eV off (root mean square), where 0.5 was allowed and predicting no change gives 0.70. A change of insulator was 0.69 eV off for electrons, against 0.64, and 0.87 for holes, against 0.92. Without silica, both were about twice as far off as predicting no change. Against internal photoemission, the conduction edges of insulators other than silica lay 0.5 eV too low on silicon, on average, and 0.5 eV too high on germanium. Barriers for holes were 0.7 eV too high on average, and Al₂O₃'s and HfO₂'s on silicon 0.9 to 2.3 eV too high. Nine of the alloy channels weren't compared, SiGe among them. The channel's gap, which the barrier for electrons subtracts, is unchecked, as are the density, the permittivity and the bonds.", "properties": {}}, "caveats": ["The potential feels no long-range field, and it sets where the ions near the interface end up, and so the interface's dipole. Melting eight pairs again in r²SCAN moved their mean barriers by up to 0.7 eV, and the standard errors leave that out.", "A stack has a gap if r²SCAN gives it over 0.3 eV at its one k-point. The others are averaged in, and the mean is unsound if they are the majority.", "By our own rule, a cell is partly crystallised if its cations' strongest Bragg peak is over half a perfect crystal's. Glassy ones have 0.15 to 0.4 of it, and some lie between.", "The hybrid's gaps of these glasses can miss those of real films by about 2 eV either way. Silica's is 9.9 eV against a measured 8.9 (Afanas'ev and Stesmans, 2000)."], "against_photoemission": "This very pair wasn't compared. In the check's SiO₂ on Si, the insulator's conduction edge over the channel's valence edge is 0.11 eV below the median of 3 series of measurements (whose values span 0.2 eV), and the barrier for holes is 1.13 eV above the median of 5 series of measurements (whose values span 0.5 eV). Nitrogen moves the valence edge, and this design may miss by another amount.", "this_stack": {"electron_barrier_ev": 1.138, "hole_barrier_ev": 5.972, "r2scan_gap_at_one_k_point_ev": 0.34}, "mean_of_all_stacks": {"electron_barrier_ev": 2.473, "hole_barrier_ev": 4.635, "percent_with_a_gap": 70.0}, "partly_crystallised": false, "strongest_bragg_peak_of_the_cations": 0.164, "mean_atom_of_the_channel_faces": {"bonds_to_insulator_anions": 2.0, "bonds_to_insulator_cations": 0.125, "bonds_along_the_face": 0.0, "share_with_under_four_bonds": 0.0}, "largest_force_left_ev_angstrom": 0.106, "quench_ps": 13.8, "structure_from_learned_potential": {"lattice_angstrom": [[10.88, 0.0, 0.0], [0.0, 10.88, 0.0], [0.0, 0.0, 32.619]], "sites_fractional": [["Si", 0.9691, 0.9767, 0.4192], ["Si", 0.2713, 0.2627, 0.4116], ["Si", 0.0116, 0.5319, 0.4139], ["Si", 0.2155, 0.7314, 0.4149], ["Si", 0.5161, 0.0158, 0.4168], ["Si", 0.7136, 0.2253, 0.4204], ["Si", 0.4548, 0.4858, 0.4253], ["Si", 0.7643, 0.7667, 0.4222], ["Si", 0.1195, 0.3764, 0.3762], ["Si", 0.3811, 0.1236, 0.3724], ["Si", 0.1143, 0.8783, 0.3753], ["Si", 0.3668, 0.6252, 0.3771], ["Si", 0.6156, 0.3832, 0.3823], ["Si", 0.8649, 0.1251, 0.3782], ["Si", 0.6276, 0.8733, 0.3768], ["Si", 0.8698, 0.6367, 0.3739], ["Si", 0.9951, 0.2478, 0.3354], ["Si", 0.2482, 0.9987, 0.3341], ["Si", 0.9987, 0.7516, 0.3319], ["Si", 0.2476, 0.4984, 0.3337], ["Si", 0.505, 0.2559, 0.334], ["Si", 0.7479, 0.9992, 0.3339], ["Si", 0.4987, 0.7489, 0.3356], ["Si", 0.7463, 0.4991, 0.3364], ["Si", 0.125, 0.125, 0.2918], ["Si", 0.375, 0.375, 0.2918], ["Si", 0.125, 0.625, 0.2918], ["Si", 0.375, 0.875, 0.2918], ["Si", 0.625, 0.125, 0.2918], ["Si", 0.875, 0.375, 0.2918], ["Si", 0.625, 0.625, 0.2918], ["Si", 0.875, 0.875, 0.2918], ["Si", 0.0, 0.0, 0.2501], ["Si", 0.25, 0.25, 0.2501], ["Si", 0.0, 0.5, 0.2501], ["Si", 0.25, 0.75, 0.2501], ["Si", 0.5, 0.0, 0.2501], ["Si", 0.75, 0.25, 0.2501], ["Si", 0.5, 0.5, 0.2501], ["Si", 0.75, 0.75, 0.2501], ["Si", 0.125, 0.375, 0.2085], ["Si", 0.375, 0.125, 0.2085], ["Si", 0.125, 0.875, 0.2085], ["Si", 0.375, 0.625, 0.2085], ["Si", 0.625, 0.375, 0.2085], ["Si", 0.875, 0.125, 0.2085], ["Si", 0.625, 0.875, 0.2085], ["Si", 0.875, 0.625, 0.2085], ["Si", 0.0, 0.25, 0.1668], ["Si", 0.25, 0.0, 0.1668], ["Si", 0.0, 0.75, 0.1668], ["Si", 0.25, 0.5, 0.1668], ["Si", 0.5, 0.25, 0.1668], ["Si", 0.75, 0.0, 0.1668], ["Si", 0.5, 0.75, 0.1668], ["Si", 0.75, 0.5, 0.1668], ["Si", 0.125, 0.125, 0.1251], ["Si", 0.375, 0.375, 0.1251], ["Si", 0.125, 0.625, 0.1251], ["Si", 0.375, 0.875, 0.1251], ["Si", 0.625, 0.125, 0.1251], ["Si", 0.875, 0.375, 0.1251], ["Si", 0.625, 0.625, 0.1251], ["Si", 0.875, 0.875, 0.1251], ["Si", 0.9978, 0.0016, 0.0829], ["Si", 0.249, 0.2491, 0.0822], ["Si", 0.9977, 0.5001, 0.0816], ["Si", 0.2527, 0.7488, 0.0851], ["Si", 0.5027, 0.9996, 0.085], ["Si", 0.7503, 0.2502, 0.0837], ["Si", 0.5035, 0.4973, 0.0843], ["Si", 0.7508, 0.7511, 0.0812], ["Si", 0.1233, 0.3723, 0.0395], ["Si", 0.3756, 0.1164, 0.0432], ["Si", 0.13, 0.8765, 0.0448], ["Si", 0.378, 0.6207, 0.0446], ["Si", 0.6333, 0.3819, 0.0422], ["Si", 0.8735, 0.1281, 0.0408], ["Si", 0.628, 0.8855, 0.0409], ["Si", 0.8689, 0.6217, 0.0377], ["Si", 0.9722, 0.2704, 0.9986], ["Si", 0.2756, 0.9668, 0.001], ["Si", 0.0275, 0.7321, 0.0054], ["Si", 0.2329, 0.5244, 0.0025], ["Si", 0.5148, 0.2396, 0.0076], ["Si", 0.7292, 0.034, 0.9959], ["Si", 0.4823, 0.7671, 0.0062], ["Si", 0.771, 0.4718, 0.9927], ["O", 0.917, 0.8772, 0.6834], ["Al", 0.7131, 0.8623, 0.6119], ["O", 0.122, 0.0995, 0.893], ["O", 0.2189, 0.0372, 0.9617], ["Si", 0.6507, 0.6148, 0.5737], ["O", 0.9932, 0.8008, 0.9613], ["Si", 0.1498, 0.1471, 0.9387], ["N", 0.0212, 0.4567, 0.7265], ["N", 0.4804, 0.3212, 0.8194], ["Si", 0.9398, 0.2975, 0.6331], ["O", 0.1525, 0.8236, 0.8983], ["Si", 0.2725, 0.0638, 0.5446], ["O", 0.6122, 0.1209, 0.4346], ["O", 0.504, 0.6189, 0.6778], ["O", 0.0999, 0.7511, 0.5506], ["O", 0.7046, 0.4839, 0.6949], ["Al", 0.0231, 0.8422, 0.5838], ["O", 0.2726, 0.2091, 0.8414], ["O", 0.6424, 0.4035, 0.8774], ["Si", 0.1546, 0.1961, 0.6817], ["O", 0.5691, 0.1875, 0.8897], ["Si", 0.3708, 0.6124, 0.7015], ["O", 0.0638, 0.2192, 0.7216], ["O", 0.1581, 0.136, 0.5242], ["O", 0.2906, 0.5937, 0.5329], ["Si", 0.4954, 0.017, 0.6576], ["Si", 0.9045, 0.3571, 0.4764], ["Si", 0.9495, 0.3206, 0.7232], ["O", 0.3438, 0.2066, 0.7645], ["Si", 0.8996, 0.7464, 0.6601], ["N", 0.3642, 0.8503, 0.981], ["O", 0.8696, 0.8737, 0.4342], ["Si", 0.5259, 0.3163, 0.8712], ["Si", 0.5234, 0.6622, 0.7722], ["O", 0.9779, 0.9861, 0.5733], ["Si", 0.8972, 0.8676, 0.733], ["O", 0.6083, 0.7368, 0.7421], ["Si", 0.4304, 0.6138, 0.5143], ["O", 0.7365, 0.0028, 0.59], ["O", 0.6373, 0.6359, 0.8836], ["O", 0.6438, 0.5401, 0.6182], ["Si", 0.9575, 0.5936, 0.8726], ["O", 0.0507, 0.6064, 0.9118], ["O", 0.6117, 0.9135, 0.661], ["O", 0.4943, 0.9859, 0.9292], ["O", 0.7468, 0.0129, 0.9461], ["O", 0.1602, 0.0506, 0.6694], ["Si", 0.0337, 0.7551, 0.9167], ["O", 0.9155, 0.4242, 0.6112], ["O", 0.9883, 0.9533, 0.7582], ["Si", 0.2021, 0.825, 0.8506], ["Si", 0.5377, 0.3796, 0.7765], ["Al", 0.5318, 0.1613, 0.5727], ["O", 0.4524, 0.3041, 0.968], ["O", 0.4487, 0.7599, 0.5067], ["O", 0.0791, 0.8419, 0.8219], ["O", 0.8587, 0.3657, 0.5265], ["O", 0.1866, 0.6095, 0.6074], ["Si", 0.1616, 0.6917, 0.6469], ["Al", 0.1906, 0.4607, 0.7414], ["O", 0.2281, 0.0312, 0.5911], ["Si", 0.0177, 0.6141, 0.7262], ["O", 0.364, 0.3664, 0.4302], ["Si", 0.1079, 0.1512, 0.4779], ["O", 0.2676, 0.7983, 0.4558], ["O", 0.0243, 0.2731, 0.4751], ["O", 0.029, 0.5672, 0.8314], ["O", 0.2262, 0.1758, 0.4496], ["Al", 0.9069, 0.4866, 0.5622], ["O", 0.9169, 0.7176, 0.7428], ["O", 0.48, 0.0826, 0.7024], ["O", 0.3918, 0.6576, 0.7489], ["O", 0.6162, 0.1445, 0.9841], ["O", 0.398, 0.141, 0.5477], ["O", 0.8438, 0.5072, 0.8822], ["Si", 0.1922, 0.0883, 0.8498], ["O", 0.0258, 0.1808, 0.9621], ["O", 0.6726, 0.8553, 0.8611], ["O", 0.4524, 0.9578, 0.4579], ["O", 0.7447, 0.7116, 0.6707], ["O", 0.2987, 0.2362, 0.6895], ["N", 0.5475, 0.3032, 0.7316], ["O", 0.8654, 0.2956, 0.6788], ["Si", 0.0068, 0.9615, 0.8068], ["O", 0.08, 0.085, 0.8166], ["Si", 0.4165, 0.2085, 0.7209], ["O", 0.8247, 0.3062, 0.7505], ["O", 0.143, 0.6247, 0.7552], ["Si", 0.6426, 0.5787, 0.6649], ["O", 0.9318, 0.483, 0.454], ["O", 0.1417, 0.8398, 0.6287], ["O", 0.8841, 0.1838, 0.6078], ["N", 0.7697, 0.2779, 0.4671], ["N", 0.2461, 0.4269, 0.7932], ["O", 0.6355, 0.2508, 0.547], ["O", 0.697, 0.6947, 0.4563], ["Al", 0.6098, 0.0902, 0.9289], ["O", 0.8831, 0.7888, 0.6125], ["Si", 0.7062, 0.5155, 0.9008], ["O", 0.0848, 0.2723, 0.6454], ["O", 0.4469, 0.7877, 0.8912], ["Si", 0.8611, 0.073, 0.5756], ["O", 0.534, 0.5689, 0.547], ["O", 0.4087, 0.379, 0.8945], ["O", 0.1175, 0.6265, 0.4312], ["O", 0.63, 0.7573, 0.5865], ["Si", 0.1598, 0.6152, 0.5564], ["N", 0.8728, 0.3681, 0.9802], ["O", 0.1324, 0.6313, 0.9926], ["Al", 0.6649, 0.832, 0.7063], ["O", 0.518, 0.7199, 0.8175], ["O", 0.2338, 0.2678, 0.9361], ["O", 0.2702, 0.9595, 0.8469], ["O", 0.528, 0.1166, 0.6232], ["O", 0.3697, 0.9401, 0.6483], ["O", 0.76, 0.9153, 0.738], ["O", 0.8337, 0.127, 0.5302], ["Si", 0.2287, 0.9687, 0.635], ["Si", 0.3229, 0.2969, 0.8051], ["Si", 0.4586, 0.8478, 0.9374], ["Si", 0.7549, 0.2477, 0.5186], ["O", 0.0549, 0.5177, 0.5455], ["O", 0.2576, 0.6968, 0.8357], ["O", 0.7003, 0.5188, 0.9503], ["O", 0.4536, 0.5387, 0.4721], ["Si", 0.3469, 0.3606, 0.9389], ["O", 0.8715, 0.9558, 0.831], ["O", 0.7854, 0.5875, 0.5568], ["O", 0.3038, 0.4815, 0.7041], ["O", 0.5509, 0.7479, 0.9608], ["N", 0.9074, 0.7517, 0.8821], ["O", 0.5768, 0.5198, 0.7768], ["N", 0.0253, 0.6605, 0.6734], ["O", 0.0324, 0.0339, 0.461], ["O", 0.2979, 0.4871, 0.9589], ["Al", 0.1768, 0.5806, 0.8101], ["Si", 0.8176, 0.8519, 0.8599], ["Si", 0.5624, 0.7457, 0.8635], ["O", 0.2966, 0.9398, 0.5195], ["Si", 0.3688, 0.8642, 0.4842], ["Al", 0.7144, 0.336, 0.7123], ["O", 0.2767, 0.7051, 0.6775]]}, "structure_after_r2scan": {"lattice_angstrom": [[10.88, 0.0, 0.0], [0.0, 10.88, 0.0], [0.0, 0.0, 32.619]], "sites_fractional": [["Si", 0.9697, 0.9731, 0.4177], ["Si", 0.2742, 0.2614, 0.4101], ["Si", 0.0165, 0.5303, 0.4125], ["Si", 0.2185, 0.7305, 0.4142], ["Si", 0.5183, 0.0158, 0.4147], ["Si", 0.7162, 0.2231, 0.4186], ["Si", 0.4585, 0.4822, 0.4224], ["Si", 0.765, 0.7644, 0.4207], ["Si", 0.1216, 0.3744, 0.3758], ["Si", 0.3822, 0.1226, 0.3712], ["Si", 0.1164, 0.877, 0.3749], ["Si", 0.3695, 0.625, 0.3765], ["Si", 0.6188, 0.3824, 0.3815], ["Si", 0.8675, 0.1235, 0.3775], ["Si", 0.6289, 0.8719, 0.3765], ["Si", 0.872, 0.6344, 0.3741], ["Si", 0.9961, 0.2477, 0.3348], ["Si", 0.2482, 0.9982, 0.3334], ["Si", 0.9991, 0.7507, 0.3318], ["Si", 0.2483, 0.4987, 0.3334], ["Si", 0.5059, 0.2559, 0.3334], ["Si", 0.7476, 0.9985, 0.3334], ["Si", 0.4997, 0.7497, 0.3349], ["Si", 0.7483, 0.4995, 0.3356], ["Si", 0.125, 0.125, 0.2918], ["Si", 0.375, 0.375, 0.2918], ["Si", 0.125, 0.625, 0.2918], ["Si", 0.375, 0.875, 0.2918], ["Si", 0.625, 0.125, 0.2918], ["Si", 0.875, 0.375, 0.2918], ["Si", 0.625, 0.625, 0.2918], ["Si", 0.875, 0.875, 0.2918], ["Si", 0.0, 0.0, 0.2501], ["Si", 0.25, 0.25, 0.2501], ["Si", 0.0, 0.5, 0.2501], ["Si", 0.25, 0.75, 0.2501], ["Si", 0.5, 0.0, 0.2501], ["Si", 0.75, 0.25, 0.2501], ["Si", 0.5, 0.5, 0.2501], ["Si", 0.75, 0.75, 0.2501], ["Si", 0.125, 0.375, 0.2085], ["Si", 0.375, 0.125, 0.2085], ["Si", 0.125, 0.875, 0.2085], ["Si", 0.375, 0.625, 0.2085], ["Si", 0.625, 0.375, 0.2085], ["Si", 0.875, 0.125, 0.2085], ["Si", 0.625, 0.875, 0.2085], ["Si", 0.875, 0.625, 0.2085], ["Si", 0.0, 0.25, 0.1668], ["Si", 0.25, 0.0, 0.1668], ["Si", 0.0, 0.75, 0.1668], ["Si", 0.25, 0.5, 0.1668], ["Si", 0.5, 0.25, 0.1668], ["Si", 0.75, 0.0, 0.1668], ["Si", 0.5, 0.75, 0.1668], ["Si", 0.75, 0.5, 0.1668], ["Si", 0.125, 0.125, 0.1251], ["Si", 0.375, 0.375, 0.1251], ["Si", 0.125, 0.625, 0.1251], ["Si", 0.375, 0.875, 0.1251], ["Si", 0.625, 0.125, 0.1251], ["Si", 0.875, 0.375, 0.1251], ["Si", 0.625, 0.625, 0.1251], ["Si", 0.875, 0.875, 0.1251], ["Si", 0.9989, 0.0002, 0.0828], ["Si", 0.2492, 0.2488, 0.0821], ["Si", 0.999, 0.4991, 0.0813], ["Si", 0.2534, 0.7481, 0.0846], ["Si", 0.503, 0.9993, 0.0846], ["Si", 0.7506, 0.2493, 0.0833], ["Si", 0.5041, 0.4964, 0.084], ["Si", 0.7524, 0.7496, 0.0812], ["Si", 0.1237, 0.3702, 0.0385], ["Si", 0.3744, 0.1156, 0.0424], ["Si", 0.1302, 0.8752, 0.0435], ["Si", 0.3788, 0.6194, 0.0436], ["Si", 0.6333, 0.3809, 0.0411], ["Si", 0.8748, 0.1261, 0.0403], ["Si", 0.6289, 0.8827, 0.0406], ["Si", 0.8702, 0.6208, 0.0367], ["Si", 0.9731, 0.2678, 0.9977], ["Si", 0.2764, 0.9654, 0.9999], ["Si", 0.0298, 0.7287, 0.0042], ["Si", 0.2335, 0.5224, 0.0018], ["Si", 0.5151, 0.237, 0.0072], ["Si", 0.7299, 0.0307, 0.996], ["Si", 0.4839, 0.7654, 0.0054], ["Si", 0.7742, 0.4694, 0.9923], ["O", 0.9253, 0.8731, 0.6813], ["Al", 0.7259, 0.8568, 0.61], ["O", 0.1237, 0.0973, 0.8913], ["O", 0.2185, 0.0314, 0.9596], ["Si", 0.6642, 0.6109, 0.5708], ["O", 0.9942, 0.7941, 0.9591], ["Si", 0.1507, 0.1436, 0.9377], ["N", 0.0316, 0.4549, 0.7242], ["N", 0.4857, 0.317, 0.8187], ["Si", 0.9577, 0.2947, 0.6305], ["O", 0.1554, 0.8183, 0.8961], ["Si", 0.2782, 0.0641, 0.5426], ["O", 0.6143, 0.1201, 0.433], ["O", 0.5161, 0.6122, 0.6752], ["O", 0.1163, 0.7453, 0.5492], ["O", 0.7161, 0.4766, 0.6915], ["Al", 0.0353, 0.8366, 0.5808], ["O", 0.2777, 0.2032, 0.8392], ["O", 0.6448, 0.4026, 0.8762], ["Si", 0.169, 0.1931, 0.6797], ["O", 0.5736, 0.1849, 0.8888], ["Si", 0.3833, 0.6056, 0.6994], ["O", 0.0795, 0.2199, 0.7196], ["O", 0.1613, 0.131, 0.5222], ["O", 0.3065, 0.5861, 0.5323], ["Si", 0.5057, 0.013, 0.6553], ["Si", 0.9099, 0.3527, 0.4742], ["Si", 0.9622, 0.3181, 0.7202], ["O", 0.3542, 0.2025, 0.7626], ["Si", 0.9123, 0.7418, 0.6582], ["N", 0.3684, 0.8512, 0.9796], ["O", 0.8706, 0.8715, 0.4333], ["Si", 0.529, 0.3141, 0.8714], ["Si", 0.5351, 0.6556, 0.771], ["O", 0.9897, 0.9794, 0.5699], ["Si", 0.9036, 0.8643, 0.7309], ["O", 0.6208, 0.7276, 0.7403], ["Si", 0.4436, 0.6105, 0.5115], ["O", 0.7552, 0.9989, 0.5919], ["O", 0.6449, 0.6335, 0.8814], ["O", 0.6551, 0.5338, 0.6152], ["Si", 0.9619, 0.5883, 0.8701], ["O", 0.0569, 0.6, 0.9086], ["O", 0.6186, 0.9061, 0.6588], ["O", 0.5015, 0.98, 0.9254], ["O", 0.7496, 0.0102, 0.946], ["O", 0.1699, 0.0474, 0.6677], ["Si", 0.0379, 0.7479, 0.9152], ["O", 0.9314, 0.421, 0.6086], ["O", 0.9917, 0.9517, 0.7565], ["Si", 0.2057, 0.8211, 0.8489], ["Si", 0.545, 0.3749, 0.7764], ["Al", 0.5339, 0.1659, 0.5706], ["O", 0.4567, 0.2992, 0.966], ["O", 0.4563, 0.7572, 0.5051], ["O", 0.0852, 0.8388, 0.8188], ["O", 0.8683, 0.3607, 0.525], ["O", 0.1997, 0.6048, 0.6061], ["Si", 0.1749, 0.688, 0.6453], ["Al", 0.2008, 0.4565, 0.7396], ["O", 0.2354, 0.0297, 0.5895], ["Si", 0.0289, 0.6114, 0.7247], ["O", 0.3662, 0.3646, 0.4293], ["Si", 0.1121, 0.1464, 0.4755], ["O", 0.2708, 0.7956, 0.4559], ["O", 0.0295, 0.269, 0.473], ["O", 0.0338, 0.5604, 0.8286], ["O", 0.2309, 0.1716, 0.4479], ["Al", 0.9209, 0.4819, 0.5594], ["O", 0.9265, 0.7144, 0.7405], ["O", 0.4942, 0.0796, 0.7002], ["O", 0.4051, 0.6488, 0.7468], ["O", 0.6155, 0.1397, 0.9837], ["O", 0.3985, 0.1492, 0.5469], ["O", 0.8473, 0.5027, 0.8791], ["Si", 0.1953, 0.0847, 0.8488], ["O", 0.027, 0.1795, 0.9604], ["O", 0.6768, 0.8518, 0.8582], ["O", 0.4565, 0.9553, 0.4559], ["O", 0.7556, 0.7056, 0.6681], ["O", 0.3139, 0.23, 0.6872], ["N", 0.5588, 0.2993, 0.7309], ["O", 0.8822, 0.2923, 0.6758], ["Si", 0.0112, 0.9591, 0.8054], ["O", 0.0853, 0.0823, 0.8145], ["Si", 0.4297, 0.204, 0.7196], ["O", 0.8381, 0.3005, 0.7476], ["O", 0.1536, 0.6208, 0.7535], ["Si", 0.6548, 0.573, 0.6618], ["O", 0.9377, 0.4803, 0.4532], ["O", 0.1542, 0.8358, 0.6271], ["O", 0.9061, 0.1801, 0.6051], ["N", 0.7749, 0.2743, 0.4657], ["N", 0.2551, 0.4222, 0.7911], ["O", 0.6429, 0.2493, 0.5455], ["O", 0.6987, 0.6945, 0.4558], ["Al", 0.6131, 0.0879, 0.9288], ["O", 0.8975, 0.7814, 0.6104], ["Si", 0.7117, 0.5128, 0.8999], ["O", 0.1025, 0.2712, 0.6433], ["O", 0.4505, 0.7824, 0.8895], ["Si", 0.8749, 0.0687, 0.574], ["O", 0.5491, 0.5656, 0.5437], ["O", 0.4096, 0.3761, 0.8933], ["O", 0.1205, 0.6257, 0.4306], ["O", 0.6427, 0.7523, 0.5848], ["Si", 0.1753, 0.6093, 0.5547], ["N", 0.8755, 0.3667, 0.9785], ["O", 0.1344, 0.6292, 0.9896], ["Al", 0.671, 0.8247, 0.704], ["O", 0.5258, 0.7147, 0.8157], ["O", 0.2381, 0.2616, 0.9339], ["O", 0.2733, 0.9559, 0.8451], ["O", 0.5366, 0.111, 0.6201], ["O", 0.379, 0.9374, 0.6466], ["O", 0.7657, 0.9103, 0.7348], ["O", 0.8386, 0.1222, 0.5294], ["Si", 0.2383, 0.9661, 0.633], ["Si", 0.3302, 0.2914, 0.8038], ["Si", 0.4624, 0.8444, 0.9364], ["Si", 0.7628, 0.2441, 0.5169], ["O", 0.0701, 0.5119, 0.544], ["O", 0.2626, 0.694, 0.8332], ["O", 0.7066, 0.5184, 0.9489], ["O", 0.4631, 0.5353, 0.4696], ["Si", 0.3489, 0.3567, 0.9384], ["O", 0.8774, 0.9528, 0.8298], ["O", 0.8005, 0.5845, 0.5552], ["O", 0.3143, 0.4756, 0.7019], ["O", 0.5529, 0.7442, 0.9598], ["N", 0.9138, 0.7467, 0.8791], ["O", 0.5898, 0.5135, 0.7758], ["N", 0.0387, 0.6585, 0.672], ["O", 0.0356, 0.0294, 0.4596], ["O", 0.2983, 0.4824, 0.958], ["Al", 0.1831, 0.5752, 0.8089], ["Si", 0.8221, 0.8493, 0.8592], ["Si", 0.5672, 0.7425, 0.8625], ["O", 0.3102, 0.9392, 0.5193], ["Si", 0.3755, 0.8617, 0.4827], ["Al", 0.724, 0.332, 0.7115], ["O", 0.2901, 0.6999, 0.6759]]}, "definitions": "The barrier for holes is the channel's valence edge less the insulator's, and that for electrons is the insulator's conduction edge less the channel's. By our own rule, the glass's valence edge passes over one filled level for every 20 anions, which in oxides usually puts it 0.2 to 0.7 eV under the highest, and with nitrogen can put it further. Its conduction edge passes over up to as many empty levels that are spread over fewer than ten atoms.", "run_times": ["r²SCAN and HSE06 on the channel's crystal in our DFT code (8 atoms): 26 s on 16 vCPUs (Intel Xeon).", "melt, quench and vibrations of the glass with PET-MAD, 6 runs (118 atoms): 1,769 to 3,896 s each on 4 vCPUs (AMD EPYC).", "r²SCAN relaxation of the glass in our DFT code, 6 runs (118 atoms): 90 to 330 s each on 16 vCPUs (AMD EPYC, Intel Xeon).", "levels of the glass in our DFT code, once with HSE06 and twice with dielectric-dependent PBE0, 6 runs (118 atoms): 316 to 517 s each on 16 vCPUs (AMD EPYC, Intel Xeon).", "melt and quench of the insulator on the channel with PET-MAD, 10 runs (230 atoms): 725 to 2,435 s each on 16 vCPUs (AMD EPYC, Intel Xeon).", "r²SCAN relaxation of the stack in our DFT code, 10 runs (230 atoms): 110 to 191 s each on 16 vCPUs (AMD EPYC, Intel Xeon)."]}